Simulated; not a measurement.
{"formula": "CoTiWO6", "space_group": "P-31c", "property": "magnetic ground state among collinear orders", "method": {"name": "r²SCAN+U (U = 2.3 eV on Co, 1.4 eV on Ti and 3 eV on W)", "program": "dft", "known_error": "On oxides and halides with a U in our tests, it told rightly whether a magnet has a net moment or is an antiferromagnet in 158 of 184, missed measured ordered moments by 0.3 μB on average, and gave an order to 10 of 11 that really have none. Its competing phases and elements may have used any of our builds. Put on one zero, their energies agreed within 0.13 meV per atom in nine of ten, but about one magnetic run in fifty ended in another state."}, "notes": ["The moments are spins alone, and a site's is that within a sphere whose radius is about 0.4 of its atom's shortest bond.", "The values with spin–orbit coupling rest on a further run, with no atom moved and the spins started along c. All the others leave it out.", "In our tests on oxides, the gap in r²SCAN with a U missed measured ones by 0.5 eV on average, and was about as often too wide as too narrow."], "caution": "Some of these results are doubtful; see the notes after them.", "values": {"magnetic_order": "antiferromagnetic", "kind_of_order_is_decided_in_this_method": true, "net_moment_μB_per_formula_unit": 0.0, "site_moments_μB": {"Co": [2.65, -2.65]}, "with_spin_orbit": {"sizes_of_spin_moments_μB": {"Co": 2.65}}, "without_it_on_the_same_k_points": {"sizes_of_spin_moments_μB": {"Co": 2.65}}, "list_of_orders": [{"order": "the ground state's order (spins opposed in all of the Co–Co pairs at 4.45 Å and none at 5.06 Å)", "energy_meV_per_magnetic_atom": -6.0}, {"order": "spins opposed in none of the Co–Co pairs at 4.45 Å and 2/3 at 5.06 Å", "energy_meV_per_magnetic_atom": -5.0}, {"order": "spins opposed in half of the Co–Co pairs at 4.45 Å and 2/3 at 5.06 Å", "energy_meV_per_magnetic_atom": -4.1}, {"order": "spins opposed in all of the Co–Co pairs at 4.45 Å and 2/3 at 5.06 Å", "energy_meV_per_magnetic_atom": -3.3}, {"order": "parallel spins", "energy_meV_per_magnetic_atom": 0}]}, "structure": {"cell": {"a": 5.055, "c": 8.893}, "sites": [["Co", "2b", 0, 0, 0], ["Ti", "2c", "1/3", "2/3", 0.25], ["W", "2d", "2/3", "1/3", 0.25], ["O", "12i", 0.0061, 0.3565, 0.6333]], "relaxed_in": "r²SCAN+U (U = 2.3 eV on Co, 1.4 eV on Ti and 3 eV on W)", "starting_structure": "a calculated one from the Alexandria database"}, "ground_state": {"method": "r²SCAN+U", "program": "dft", "energy_above_hull_meV_per_atom": 79}, "notes_on_the_results": {"notes": ["By their coarse meshes of k-points, the list's energies can be several meV off.", "Spins are opposed in all of the Co–Co pairs at 4.45 Å and in none at 5.06 Å. The spins form alternating (001) layers, 4.4 Å apart.", "This is the lowest state found from eight collinear starts. The list's distances and energies, per Co, are from rougher runs with fewer k-points, on the structure relaxed from parallel spins. With the full k-points, and relaxed only where that promised a gain, this state lies 6.0 meV per Co below parallel spins. Relaxing this order promised next to no gain, so its structure is the one to which the parallel start relaxed. The list leaves out further states, from −3.1 up.", "The electrons with a U may settle in several states, and this is the lowest that a search found in this cell."]}}